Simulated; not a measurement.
{"material": "amorphous Si₅₆Ca₃₂Y₁₂ oxide", "nominal_atomic_percent": {"Ca": 12.21, "O": 61.83, "Si": 21.37, "Y": 4.58}, "how_its_cells_were_made": "The learned potential PET-MAD-S 1.6 cooled 6 melts of about 98 atoms (starting temperature 3500 to 4200 K) at 77 to 92 K/ps, with its pressure corrected to DFT's, to 45% of their starting temperature, and then to 300 K in a few ps. VASP, in r²SCAN+rVV10 without spin, then relaxed each glass's atoms and volume at 0 K. Springs kept the hot anions from pairing. So fast a quench leaves more disorder than a real glass has, and the composition may really crystallise or unmix.", "cell": "Number 6 of 6. One cell's values scatter about the glass's.", "atoms_in_the_cell": {"Ca": 12, "O": 60, "Si": 21, "Y": 4}, "structure": {"method": "A learned potential's quench, last relaxed in r²SCAN+rVV10 by our DFT code.", "cubic_cell_side_angstrom": 11.102, "positions_angstrom": {"Ca": [[5.21, 5.56, 2.12], [1.95, 9.66, 4.95], [2.66, 9.42, 10.88], [6.05, 5.89, 9.1], [6.56, 10.07, 7.19], [4.07, 4.0, 6.75], [4.08, 2.61, 2.62], [7.92, 2.59, 1.62], [10.88, 7.93, 2.07], [0.66, 3.73, 2.4], [0.71, 4.69, 6.34], [1.6, 1.88, 8.38]], "O": [[8.27, 1.25, 3.62], [9.25, 0.27, 0.19], [5.17, 10.37, 0.69], [2.92, 0.52, 5.46], [3.83, 6.94, 3.5], [9.53, 10.3, 4.9], [1.89, 2.78, 0.54], [9.83, 2.62, 9.31], [6.7, 7.56, 2.27], [10.69, 8.6, 8.84], [4.02, 2.72, 4.9], [10.25, 2.23, 1.68], [8.83, 7.03, 0.78], [5.05, 6.13, 5.55], [1.55, 2.62, 6.16], [10.23, 10.77, 2.51], [0.83, 0.36, 0.63], [4.02, 9.59, 3.04], [3.9, 5.99, 8.36], [9.57, 7.97, 6.17], [4.27, 10.09, 7.08], [7.26, 1.74, 7.97], [3.54, 7.85, 1.09], [6.42, 10.8, 9.51], [5.44, 0.8, 2.88], [3.19, 0.57, 1.63], [0.26, 9.78, 6.64], [0.75, 8.15, 0.04], [2.63, 5.16, 10.58], [10.28, 5.61, 5.06], [0.01, 0.21, 8.74], [8.79, 10.21, 7.43], [2.6, 5.29, 5.35], [2.98, 7.88, 5.82], [2.02, 9.54, 8.66], [7.94, 4.31, 8.56], [4.42, 3.16, 0.08], [3.94, 1.6, 7.67], [7.07, 8.69, 10.95], [4.68, 8.79, 9.76], [8.86, 7.49, 3.74], [7.44, 2.46, 10.49], [2.95, 0.86, 10.16], [6.09, 7.68, 7.38], [3.14, 4.54, 1.93], [6.19, 3.59, 2.82], [1.69, 8.46, 3.08], [1.87, 2.19, 3.52], [8.88, 4.45, 0.03], [5.68, 0.6, 5.84], [7.82, 9.81, 3.02], [1.95, 4.21, 8.23], [1.57, 6.85, 8.87], [7.72, 6.2, 5.75], [10.42, 6.2, 9.99], [10.82, 5.62, 1.52], [6.55, 8.3, 4.84], [6.36, 6.11, 0.18], [6.64, 3.64, 6.16], [5.53, 3.68, 8.51]], "Si": [[7.23, 7.34, 0.71], [4.56, 10.84, 2.13], [0.5, 9.86, 8.3], [3.21, 8.18, 2.58], [5.84, 9.64, 10.48], [3.51, 6.56, 5.06], [6.91, 3.29, 7.68], [2.22, 1.17, 0.44], [9.79, 5.75, 0.33], [9.75, 9.57, 6.32], [8.94, 10.91, 3.52], [9.18, 6.71, 5.21], [2.5, 2.09, 4.98], [8.58, 3.45, 9.85], [10.41, 0.7, 1.2], [4.23, 0.49, 6.51], [2.5, 5.49, 9.01], [6.35, 7.05, 5.93], [0.31, 7.47, 9.77], [3.09, 3.97, 0.43], [7.47, 8.32, 3.49]], "Y": [[6.42, 2.19, 4.54], [5.26, 1.77, 9.61], [8.88, 0.62, 9.21], [3.64, 8.23, 7.92]]}}, "density": {"method": "The volume that VASP's r²SCAN+rVV10 gave after the learned potential's quench.", "known_error": "It was 4% from the measured density (root mean square) in 45 oxide glasses and dense films.", "g_per_cm3": 2.9}, "thermal_conductivity": {"method": "Calculated by the harmonic theory of Allen and Feldman, in r²SCAN+rVV10 without spin, by our plane-wave PAW DFT code. That relaxed the cell's atoms again at its volume, to 0.003 eV/Å, and found its force constants by perturbation theory, at 500 eV and Γ. They were interpolated to 4×4×4 wavevectors, with the long-ranged forces of the Born charges. A mode's diffusivity sums its couplings to the others by the heat flux, and we gave that sum's delta function a Gaussian's standard deviation of 1.3 meV, which is four spacings of the lower half of the modes. The modes have Bose–Einstein statistics, and the structure is frozen at every temperature. Anharmonicity, the long free paths of sound waves, any electrons' heat and a film's interfaces are left out.", "known_error": "It usually reads low, and it failed its check on films. For about 55 bulk oxide glasses at room temperature, it gave a median 0.8 of the measured value, and 0.65 to 1.1 for eight in ten. About a quarter of those were measured as diffusivities, which we multiplied by our own heat capacities. For 19 oxide and nitride films the median was 0.8 too, but that range was 0.5 to 1.6, and it predicted the changes between one laboratory's films no better than assuming none. In–Zn and In–Ga–Zn oxides read 0.45 to 0.75, and no oxide of Hf or Zr could be checked. Other temperatures are nearly unchecked, and the cold values can be much lower still, as Si₃N₄'s was at 100 K.", "at_300_k_w_per_m_k": 0.751, "along_x_y_and_z_at_300_k_w_per_m_k": [0.721, 0.739, 0.794], "by_temperature_w_per_m_k": {"100 K": 0.417, "150 K": 0.555, "200 K": 0.644, "250 K": 0.706, "300 K": 0.751, "400 K": 0.812, "500 K": 0.85, "600 K": 0.875}}, "dielectric_response": {"method": "Perturbation theory in r²SCAN+rVV10 by our DFT code, on a shifted 2×2×2 mesh, with the ions' part from the harmonic modes at Γ. One soft mode can dominate that part in a cell.", "known_error": "These weren't themselves checked against measurements. In 356 oxide cells both constants were a median 2% above those of a method in VASP, whose static constant erred by about 25% against measured oxides. That one was 1.6 to 1.8 times too high for five of nine films with much La or Zr, and only 0.4 to 0.6 of the four highest measured constants, those of Nb₂O₅, SrTa₂O₆, LaLuO₃ and a bismuth borate.", "electronic_dielectric_constant": 2.63, "static_dielectric_constant": 7.75, "mean_born_charges_e": {"Ca": 2.34, "O": -1.79, "Si": 3.08, "Y": 3.56}}, "run_times": ["r²SCAN+rVV10 relaxation, perturbation theory with a field and Allen–Feldman sums in our DFT code (97 atoms): 415 s on 16 vCPUs (AMD EPYC)."]}